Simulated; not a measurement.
{"material": "amorphous Ge₂₆Se₄₀S₃₄", "family": "selector and phase-change alloys", "design": {"base": "Ge", "second": "S", "second_percent": 34, "third": "Se", "third_percent": 40, "fourth": null, "fourth_percent": 0}, "nominal_atomic_percent": {"Ge": 26.0, "S": 34.0, "Se": 40.0}, "method": "One cell of this glass, which learned potentials quenched from the melt and DFT then relaxed. One cell's values scatter about the glass's. The melts were cooled under a load, which was chosen to bring six trial glasses near their measured densities. So fast a quench leaves more disorder than a real glass has, and the composition may really crystallise or unmix. VASP then calculated the cells in r²SCAN+rVV10 at one k-point, without spin. A cell counts as relaxed if no force is over 0.15 eV/Å. A learned potential proposes how the ions follow a strain or a field, and directions in which it slides are pinned. That can leave one cell's modulus a fifth too high. The moduli are Voigt's averages, an upper bound. Neighbours are counted within 0.4 Å of the sum of their covalent radii but not across four-membered rings, and their means are over the atoms. The mean bond length averages each kind of bond's median. The formation energy is from the elements' crystals and molecules, whose runs had their own cutoff and k-meshes, with no correction. The electrons' responses are plain r²SCAN's. The spectrum is of independent electrons on a finer mesh, with the empty bands raised by HSE06's shift. Tauc's line is fitted where α is 100,000 to 400,000 per cm. The index is at 1550 nm, from that spectrum alone. The index leaves out the defects' absorption, below the Tauc gap or under 0.25 eV in r²SCAN. A nearly gapless cell's index can be a fifth from the others'.", "check_against_measurements": {"summary": "Against measurements on chalcogenide films and glasses, this method's mean error, and its root-mean-square error in a change, were: density 3% low and 4% (32 cases, and 1 with no value); Young's modulus 14% low and 20% (32 cases); index 7% high and 11% (18 cases); dielectric constant κ 4% high and 24% (8 cases, and 2 with no value); Tauc gap 22% low and 29% (27 cases). Over amorphous materials of all sorts, they were 1% high and 2% for 50 bond lengths, and 1% high and 13% for 53 coordination numbers. Between like materials the Tauc gap did no better than predicting no change. There were too few cases to judge dielectric constant κ. No formation energy or thermal conductivity was compared.", "properties": {"density": {"bar": "met", "least_change_taken_as_resolved": "10%"}, "Young's modulus": {"bar": "missed, with an error in a change of 20%, against a bar of 13% and 44% for predicting no change", "least_change_taken_as_resolved": "22%"}, "refractive index": {"bar": "missed, with an error in a change of 11%, against a bar of 3.5% and 22% for predicting no change", "least_change_taken_as_resolved": "13%"}, "mean bond length": {"bar": "missed, with an error in a change of 2.7% among films, against a bar of 2% and 22% for predicting no change", "least_change_taken_as_resolved": "4%"}, "mean coordination number": {"bar": "missed, with an error in a change of 13% (15% among films), against a bar of 10% and 69% for predicting no change", "least_change_taken_as_resolved": "17%"}}, "failed": {"Tauc gap, between like materials": "an error in a change of 29%, against a bar of 9% and 24% for predicting no change"}}, "atoms_in_the_cell": {"Ge": 26, "S": 34, "Se": 40}, "density_g_per_cm3": 3.419, "youngs_modulus_gpa": 13.479, "mean_coordination": 2.52, "mean_bond_length_angstrom": 2.299, "formation_energy_ev_per_atom": -0.177, "static_dielectric_constant": 7.0, "refractive_index": 2.265, "tauc_gap_ev": 1.994, "bulk_modulus_gpa": 11.12, "shear_modulus_gpa": 5.192, "electronic_dielectric_constant": 5.096, "hse06_gap_between_levels_at_gamma_ev": 1.327, "failures": [], "structure_from_the_learned_potential": {"cubic_cell_side_angstrom": 14.335, "positions_angstrom": {"Ge": [[0.096, 10.928, 5.2], [1.675, 4.444, 6.244], [11.546, 7.746, 14.099], [4.325, 6.921, 2.095], [10.939, 13.904, 11.075], [8.219, 6.626, 12.303], [9.888, 4.208, 5.981], [6.44, 0.913, 0.054], [13.101, 2.94, 0.674], [5.921, 11.853, 6.58], [7.797, 7.045, 6.241], [8.916, 12.987, 12.862], [2.437, 12.084, 6.47], [2.441, 0.086, 11.576], [4.131, 9.903, 0.398], [9.19, 10.412, 6.419], [0.405, 3.295, 12.577], [7.575, 3.35, 13.243], [13.578, 6.642, 11.353], [11.162, 1.483, 7.898], [3.558, 13.515, 0.248], [10.974, 10.392, 11.778], [11.618, 3.096, 3.209], [5.494, 8.429, 5.019], [12.373, 9.427, 2.955], [10.579, 13.525, 6.134]], "S": [[10.121, 9.384, 3.001], [10.896, 13.916, 13.322], [11.191, 3.964, 1.2], [2.653, 14.241, 5.845], [1.599, 4.419, 3.998], [5.672, 8.551, 1.32], [12.354, 0.528, 6.234], [7.301, 7.447, 4.111], [1.119, 7.696, 12.046], [7.811, 2.421, 0.932], [4.236, 13.416, 12.448], [12.149, 5.99, 12.89], [1.56, 7.902, 7.219], [9.004, 10.767, 12.715], [7.708, 11.328, 7.799], [9.626, 3.536, 12.391], [13.348, 9.004, 4.922], [7.904, 4.883, 6.749], [2.259, 10.762, 4.691], [13.08, 1.885, 13.065], [6.273, 1.764, 12.342], [4.324, 14.12, 4.672], [2.946, 2.947, 3.553], [1.53, 8.982, 10.523], [2.561, 6.921, 0.738], [4.528, 0.941, 1.199], [4.292, 11.841, 1.507], [11.035, 3.684, 7.823], [3.31, 4.024, 9.079], [5.329, 4.922, 1.876], [11.012, 5.864, 5.001], [8.723, 13.818, 10.791], [0.524, 4.262, 0.263], [9.278, 0.341, 7.564]], "Se": [[5.645, 10.759, 4.493], [13.249, 1.507, 2.564], [11.231, 11.408, 6.913], [0.307, 11.744, 7.421], [12.113, 1.358, 10.066], [4.102, 11.403, 8.022], [12.575, 9.757, 13.388], [12.796, 4.622, 4.586], [12.572, 7.969, 9.606], [0.627, 2.44, 7.082], [2.806, 7.915, 9.041], [2.002, 9.034, 1.026], [1.183, 13.841, 0.308], [6.09, 14.159, 5.998], [7.146, 8.144, 10.791], [14.15, 4.457, 10.565], [3.518, 7.425, 4.264], [0.293, 6.096, 7.233], [9.199, 7.469, 0.008], [3.933, 4.206, 7.004], [4.959, 3.844, 3.768], [5.889, 7.932, 7.3], [2.774, 0.078, 9.217], [4.967, 8.06, 11.666], [13.379, 12.613, 3.928], [0.637, 13.163, 12.457], [6.388, 5.379, 13.173], [10.462, 8.469, 10.471], [12.658, 7.363, 1.848], [2.608, 2.38, 12.288], [4.591, 10.247, 12.415], [9.596, 2.517, 4.322], [8.862, 11.006, 3.952], [12.094, 11.956, 10.402], [9.265, 5.051, 10.841], [9.788, 8.186, 6.835], [13.277, 11.366, 1.929], [7.272, 13.034, 0.196], [9.534, 13.305, 3.984], [1.754, 2.316, 9.182]]}}, "structure_relaxed_by_dft": {"cubic_cell_side_angstrom": 14.392, "positions_angstrom": {"Ge": [[14.197, 11.057, 5.164], [1.723, 4.547, 6.303], [11.742, 7.708, 14.253], [4.222, 6.836, 2.146], [11.099, 13.867, 11.08], [8.451, 6.519, 12.45], [10.17, 4.612, 6.369], [6.539, 0.77, 14.381], [13.128, 2.99, 0.865], [5.854, 11.931, 5.931], [7.855, 7.269, 6.417], [9.037, 12.921, 12.828], [2.274, 12.166, 6.264], [2.377, 0.065, 11.562], [4.219, 9.79, 0.361], [9.276, 10.772, 6.044], [0.354, 3.223, 12.745], [7.753, 3.24, 13.372], [13.638, 6.555, 11.423], [11.29, 1.691, 8.047], [3.616, 13.437, 0.084], [11.168, 10.321, 11.829], [11.66, 3.427, 3.439], [5.463, 8.342, 5.011], [12.152, 9.279, 3.021], [10.348, 13.944, 6.221]], "S": [[9.984, 8.911, 3.1], [10.98, 13.907, 13.335], [11.246, 4.105, 1.336], [2.435, 14.319, 5.627], [1.592, 4.367, 4.053], [5.672, 8.362, 1.317], [12.3, 0.739, 6.304], [7.234, 7.159, 4.275], [1.199, 7.49, 12.085], [7.887, 2.239, 0.99], [4.206, 13.403, 12.314], [12.225, 5.94, 12.991], [1.648, 8.08, 7.33], [9.189, 10.69, 12.767], [7.578, 11.604, 7.268], [9.824, 3.414, 12.55], [13.106, 9.119, 5.061], [8.267, 5.279, 7.348], [1.942, 10.87, 4.482], [13.12, 1.826, 13.353], [6.443, 1.712, 12.364], [3.79, 13.951, 4.142], [2.925, 2.86, 3.697], [1.529, 8.972, 10.742], [2.457, 6.904, 0.774], [4.584, 0.81, 1.066], [4.375, 11.793, 1.372], [11.421, 3.912, 8.094], [3.317, 4.015, 9.134], [5.245, 4.816, 1.927], [11.345, 6.271, 5.429], [8.895, 13.704, 10.726], [0.532, 4.259, 0.327], [9.288, 0.813, 7.814]], "Se": [[5.602, 10.504, 4.08], [13.249, 1.731, 2.865], [11.024, 11.88, 7.172], [0.227, 11.818, 7.39], [12.34, 1.258, 10.159], [4.145, 11.595, 7.578], [12.771, 9.688, 13.434], [12.963, 4.923, 4.752], [12.681, 7.816, 9.62], [0.678, 2.516, 7.121], [2.861, 8.13, 9.173], [2.038, 9.059, 0.974], [1.256, 13.799, 0.278], [5.897, 14.081, 4.888], [7.362, 7.997, 10.885], [14.126, 4.326, 10.701], [3.448, 7.32, 4.324], [0.41, 6.259, 7.321], [9.377, 7.453, 0.086], [3.966, 4.229, 7.08], [4.937, 3.778, 3.83], [5.835, 8.121, 7.343], [2.669, 0.116, 9.171], [5.167, 7.927, 11.705], [13.038, 12.682, 3.911], [0.581, 13.211, 12.491], [6.603, 5.297, 13.339], [10.61, 8.403, 10.515], [13.006, 7.396, 1.837], [2.556, 2.339, 12.312], [4.757, 10.109, 12.447], [9.661, 3.039, 4.647], [9.421, 11.112, 3.694], [12.321, 11.904, 10.498], [9.437, 4.907, 10.982], [9.743, 8.578, 6.879], [12.935, 11.312, 1.997], [7.32, 12.93, 0.037], [9.058, 13.821, 4.345], [1.71, 2.35, 9.237]]}}, "run_times": ["melt and quench on a learned NEP in LAMMPS, and an anneal on PET-MAD-S 1.6, 6 runs (100 atoms): 1,068 to 1,799 s each on 4 vCPUs (AMD EPYC).", "r²SCAN+rVV10 relaxation in VASP, 6 runs (100 atoms): 329 to 5,560 s each on 16 vCPUs (AMD EPYC, Intel Xeon).", "r²SCAN response to a field in VASP, 3 runs (100 atoms): 1,118 to 7,448 s each on 16 vCPUs (AMD EPYC, Intel Xeon).", "r²SCAN+rVV10 force constants in VASP, 3 runs (100 atoms): 742 to 913 s each on 16 vCPUs (AMD EPYC).", "r²SCAN+rVV10 elastic constants in VASP, 6 runs (100 atoms): 621 to 3,725 s each on 16 vCPUs (AMD EPYC, Intel Xeon).", "HSE06 levels in VASP, 4 runs (100 atoms): 135 to 2,240 s each on 16 vCPUs (AMD EPYC, Intel Xeon).", "r²SCAN optical spectrum in VASP, 4 runs (100 atoms): 505 to 996 s each on 16 vCPUs (Intel Xeon).", "r²SCAN response to a field in VASP, with no result: 152 s on 16 vCPUs (AMD EPYC)."]}